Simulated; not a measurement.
{"formula": "Pd6Ag2P", "space_group": "Fm-3m", "property": "plasma frequency and Fermi velocity", "method": {"name": "r²SCAN", "program": "The DFT code and BoltzTraP2 26.3.1", "known_error": "In our tests on 28 metals, its plasma frequencies missed the measured ones by 13% in the median and were mostly too high, most of all in the magnets Fe and FeSn, at 1.7 and 2.6 times the measured."}, "notes": ["BoltzTraP2 interpolated the bands from 145 irreducible k-points. The sums over the Fermi surface are at 300 K, without spin–orbit coupling. The plasma frequency is Drude's, unscreened. All electrons are taken to have one mean free path λ, which isn't calculated. Correlations that make electrons heavier are left out."], "values": {"plasma_frequency_eV": 4.26, "rms_fermi_velocity_1e5_m_per_s": 5.64, "resistivity_times_mean_free_path_1e-16_ohm_m2": 15.9}, "structure": {"cell": {"a": 8.313}, "sites": [["Pd", "24e", 0.2649, 0, 0], ["Ag", "8c", 0.25, 0.25, 0.25], ["P", "4a", 0, 0, 0]], "relaxed_in": "r²SCAN", "starting_structure": "a calculated one from the Alexandria database"}, "ground_state": {"method": "r²SCAN", "program": "dft", "energy_above_hull_meV_per_atom": 7, "magnetic_order": "none"}, "notes_on_the_results": {"notes": ["On their own k-mesh, these sums have 0.35 states per eV and atom at the Fermi level."]}, "run_times": {"this_property": ["r²SCAN single point with band energies, 3 runs (9 atoms, 7×7×7 k-mesh): from 11 s (bands at 29 k-points) to 23 s (bands at 145 k-points) on 4 vCPUs (AMD EPYC), summing to 47 s.", "r²SCAN single point with band energies, 2 runs (9 atoms, 7×7×7 k-mesh, bands at 320 k-points): 13 to 16 s each on 16 vCPUs (AMD EPYC).", "BoltzTraP2, band interpolation and Boltzmann transport, 3 runs (9 atoms, 3 bands): from 5 s (145 irreducible k-points) to 6 s (56 irreducible k-points) on 4 vCPUs (AMD EPYC), summing to 17 s.", "Together these used 12 vCPU-minutes."]}}